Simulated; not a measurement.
{"formula": "ZrTe", "space_group": "P6_3/mmc", "property": "optical response and colour of a metal", "method": {"name": "r²SCAN", "program": "dft", "known_error": "In our tests on 21 metals, its reflectance near 633 nm missed the measured one by 4 percentage points in the median, but by 19 to 28 in copper, TiN and AuAl₂, and in an earlier test by 38 in VN."}, "notes": ["The spectrum is that of independent particles, without local fields or spin–orbit coupling. The free electrons' damping isn't calculated, but taken as 0.1 eV. The transitions between bands are smeared by 0.1 eV, and their lifetimes, which would smooth peaks and dips, are left out.", "A reflectance is a flat surface's at normal incidence, and the colour is that of its mirror reflection in daylight. They and ε are means over polarisations. The film is free-standing and has that mean ε, and the sunlight is AM1.5G. The sphere is far smaller than the wavelength, and a value for a range is a mean over photon energy.", "The lowest plasmon is taken as the first energy at which ε₁ rises through zero with an ε₂ under 2, or under 5 if that zero is sharp. The strongest peak of energy loss can lie far higher. Over 8 eV ε₁ often grazes zero, so the plasmon can be many eV wide, and another zero could have counted. Its energy hasn't been tested against measurement.", "The remaining notes are on the crystal's structure and ground state.", "A real form can lie above another if it is made at high pressure or temperature. DFT can also misrank two forms, as r²SCAN puts rutile above anatase, and hcp Co above bcc."], "structure": {"cell": {"a": 3.759, "c": 7.882}, "sites": [["Zr", "2a", 0, 0, 0], ["Te", "2c", "1/3", "2/3", 0.25]], "relaxed_in": "r²SCAN", "starting_structure": "a calculated one from the Alexandria database"}, "values": {"unscreened_plasma_energy_of_free_electrons_eV": 2.79, "least_unscreened_plasma_energy_over_polarisations_eV": 2.74, "polarisation_of_plasmon_and_onset": "none, as they are those of the mean ε", "lowest_plasmon_eV": 17.87, "interband_onset_eV": null, "reflectance_percent": {"450 nm": 47, "550 nm": 50, "633 nm": 51, "650 nm": 52}, "permittivity_at_633_nm": {"ε1": 0.3, "ε2": 17}, "interband_ε2": {"0.5 eV": 53, "0.75 eV": 43, "1 eV": 36, "1.25 eV": 30, "1.5 eV": 24, "2 eV": 17, "3 eV": 9.8, "5 eV": 11}, "colour_CIELAB": {"L*": 76, "a*": 0, "b*": 3, "C*": 3}, "sunlight_absorbed_by_an_opaque_piece_percent": 46, "daylight_through_a_10_nm_film_percent": 28, "width_of_hyperbolic_range_eV": 0.0, "absorption_of_a_small_sphere_in_water_um2_per_um3": {"400 to 700 nm": 18, "700 to 1350 nm": 5.5}, "mean_interband_ε2_from_800_to_2500_nm": 36}, "ground_state": {"method": "r²SCAN", "program": "dft", "energy_above_hull_meV_per_atom": 82, "magnetic_order": "none"}, "notes_on_the_results": {"notes": ["The free electrons' plasma energy is 2.79 eV (2.7 across c and 2.9 along c). The mean ε₁ first rises through zero at 0.40 eV, but with an ε₂ of 65 that is too damped to count as a plasmon. The lowest zero that is sharp, or has little loss, is the plasmon at 17.87 eV.", "Up to 8 eV, the mean ε₂ of the transitions between bands has a local peak of 11 at 5.0 eV. It is already over 1 at 0.3 eV, the lowest energy that is looked at, so no onset is given. A clear window, in which it stays under 1 just above the plasmon, is looked for only where the plasmon lies under 5 eV.", "At 633 nm, by axis, ε is −0.33 + 17i across c and 1.5 + 17i along c.", "Between 0.5 and 5 eV, a small sphere of it in water absorbs with its most prominent peak at 3.84 eV, where its cross-section for each volume is 37 μm² per μm³ and ε is 1.2 + 6.6i for the polarisation that absorbs most. The sphere's plasmon needs ε₁ near −3.5 and a small ε₂.", "From 1.31 eV to 3.27 eV, ε₁ is negative for one polarisation and positive for another, and that is the widest of several such stretches. But to count as hyperbolic it has to be larger in size than ε₂ in both, and no such range is 0.05 eV wide. Within that stretch it comes nearest at 2.76 eV, where ε is −3.0 + 11i across c and 3.7 + 11i along c.", "The remaining notes are on the crystal's structure and ground state.", "The crystal lies 82 meV per atom above another structure of this formula, a measured one (COD 1541211) in space group P-6m2."]}, "run_times": {"this_property": ["r²SCAN single point with independent-particle optics (4 atoms, 864 k-points, 67 bands, k·p interpolation between the k-points): 26 s on 4 vCPUs (AMD EPYC)."]}}